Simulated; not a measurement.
{"formula": "LaVN2", "space_group": "C2", "property": "magnetic moments under pressure", "method": {"name": "r²SCAN, from cells of slightly less and more volume with the shape and atoms relaxed, at 0 K", "program": "dft", "known_error": "In our tests of r²SCAN on three strongly magnetic metals, the net moment's fall with pressure was within 12% of the measured one in two of them, but three times too small in YFe₂, and in 29 crystals whose d ln m/d ln V was 1 or more, another meta-GGA found no magnetic order in half, and typically differed by a factor of two in the rest."}, "notes": ["The remaining notes are on the crystal's structure and ground state.", "r²SCAN can give a metal moments that are too large, or that the real one lacks, and can choose the wrong order."], "caution": "The crystal's structure or ground state is in some doubt; see the notes after the results.", "values": {"log_moment_slope_with_log_volume": 1.95, "hydrostatic_bulk_modulus_GPa": 136}, "structure": {"cell": {"a": 9.565, "b": 5.703, "c": 6.626, "beta": 90.18}, "sites": [["La", "2a", 0, 0, 0], ["La", "4c", 0.1715, 0.4837, 0.6611], ["V", "2b", 0, 0.0491, 0.5], ["V", "4c", 0.1974, 0.4522, 0.1576], ["N", "4c", 0.0746, 0.2479, 0.316], ["N", "4c", 0.1505, 0.9175, 0.6384], ["N", "4c", 0.2354, 0.7462, 0.0393]], "relaxed_in": "r²SCAN", "starting_structure": "a calculated one from the Alexandria database"}, "ground_state": {"method": "r²SCAN", "program": "dft", "energy_above_hull_meV_per_atom": 57, "magnetic_order": "antiferromagnetic"}, "notes_on_the_results": {"notes": ["With 2% less and more volume (steps of 0.02 in ln V), and the shape and atoms relaxed, in the same magnetic order, the pressure changes by +2.83 and −2.61 GPa, which is a bulk modulus of 136 GPa. Each 1% of volume changes a by 0.36%, b by 0.38% and c by 0.26%, and the angles too.", "The integral of the spin density's size, which is 0.39 μB per atom, changes by −4.14% when squeezed and by +3.65% when stretched, so d ln m/d ln V is 1.95.", "The remaining notes are on the crystal's structure and ground state.", "The crystal's relaxation began in space group P3_121 with 12 atoms in the primitive cell, and didn't keep that symmetry.", "Against the structure on which the magnetic orders were first compared, the lowest one's relaxation strains the crystal by up to 2.1% and shifts atoms by up to 0.20 Å."]}, "run_times": {"this_property": ["r²SCAN relaxation in a fixed cell, 9 runs (24 atoms, 270 k-points, spin-polarised): from 1.9 min to 11 min (both of those: 6 steps) on 16 vCPUs, summing to 37 min."]}}